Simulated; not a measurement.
{"formula": "CaLaCrSnO6", "space_group": "Pc", "property": "dielectric response", "method": {"name": "r²SCAN+U (U = 1 eV on Cr) finite displacements for the vibrations and the Born charges, by forces and Berry phases, and HSE06 perturbation theory for the electronic permittivity, at 0 K, in its magnetic order", "program": "dft", "known_error": "In our tests of this method on magnetic insulators in which HSE06 gave a value, most of them with a U, the electronic permittivity was typically 5% from the measured one (12 crystals, whose mean errors reached 10%), and the static one typically 7% (15, many measured at room temperature, whose mean errors reached 21%)."}, "notes": ["Perturbation theory here doesn't take r²SCAN with spin, so the electronic permittivity is HSE06's, on the same structure.", "The indices and the reflectance, at normal incidence, hold well below the gap and above the vibrations, and the polarisability is by Clausius and Mossotti's relation. A single permittivity is a mean over directions, and the single index and the reflectance follow from the mean electronic permittivity. The principal indices are listed lowest first, and the birefringence is their spread.", "Tensors have x along a and y in the plane of a and b, and a Born tensor is that of the atom at its site's listed position, with a row for each direction of the field. An element's sites are numbered in the structure's order.", "The listed frequencies are harmonic, at Γ and transverse, with each degenerate set given once. Stability away from Γ wasn't calculated.", "The static permittivity is for a cell that keeps its shape, so it leaves out any part from a piezoelectric strain.", "The values leave out spin–orbit coupling.", "The remaining notes are on the crystal's structure and ground state.", "In our tests on oxides, the gap in r²SCAN with a U missed measured ones by 0.5 eV on average, and was about as often too wide as too narrow.", "r²SCAN+U can choose the wrong magnetic order, or give one to a crystal that really has none."], "values": {"static_permittivity": 17.7, "electronic_permittivity": 4.26, "ionic_permittivity": 13.4, "refractive_index": 2.06, "principal_refractive_indices": [2.058, 2.064, 2.072], "birefringence": 0.013, "reflectance_below_the_gap": 0.121, "electronic_polarisability_Å3_per_formula_unit": 15.2, "static_permittivity_tensor": [[17.0, 0, 0.1], [0, 17.3, 0], [0.1, 0, 18.8]], "electronic_permittivity_tensor": [[4.29, 0, 0], [0, 4.26, 0], [0, 0, 4.24]], "born_charges_e": [{"site": "Ca", "mean": 2.46, "tensor": [[2.52, 0.13, -0.01], [0.07, 2.48, -0.02], [0, -0.03, 2.39]]}, {"site": "La", "mean": 4.24, "tensor": [[4.4, 0.26, -0.03], [0.29, 4.19, -0.04], [0, -0.06, 4.13]]}, {"site": "Cr", "mean": 3.31, "tensor": [[3.31, 0.18, -0.25], [-0.06, 3.31, 0.09], [0.14, 0.09, 3.31]]}, {"site": "Sn", "mean": 4.41, "tensor": [[4.4, 0.19, 0.29], [-0.09, 4.42, -0.09], [-0.15, -0.11, 4.41]]}, {"site": "O1", "mean": -2.44, "tensor": [[-2.49, 0.56, -0.13], [0.56, -2.83, -0.41], [-0.17, -0.4, -2.0]]}, {"site": "O2", "mean": -2.36, "tensor": [[-2.46, 0.57, 0.31], [0.58, -2.66, 0.05], [0.33, 0.05, -1.97]]}, {"site": "O3", "mean": -2.44, "tensor": [[-2.65, 0.54, 0.26], [0.61, -2.68, 0.26], [0.3, 0.3, -2.0]]}, {"site": "O4", "mean": -2.36, "tensor": [[-1.81, 0.13, -0.15], [0.16, -2.14, -0.04], [-0.15, -0.03, -3.14]]}, {"site": "O5", "mean": -2.45, "tensor": [[-2.57, 0.17, -0.1], [0.17, -1.62, -0.07], [-0.14, -0.03, -3.16]]}, {"site": "O6", "mean": -2.37, "tensor": [[-2.66, 0.6, -0.19], [0.58, -2.47, -0.19], [-0.16, -0.18, -1.97]]}], "infrared_active_frequencies_cm-1": [101, 101, 112, 138, 144, 150, 154, 160, 168, 169, 170, 182, 182, 186, 198, 202, 222, 235, 250, 256, 265, 269, 272, 275, 277, 296, 300, 317, 318, 321, 328, 343, 348, 355, 370, 380, 385, 397, 412, 422, 426, 428, 436, 469, 514, 534, 534, 538, 569, 570, 575, 585, 588, 599, 670, 701, 718], "permittivity_that_each_adds": [0.08, 0.1, 0.06, 0.21, 0.32, 0.1, 1.1, 0.99, 1.37, 0.0, 1.07, 0.08, 0.13, 0.01, 0.14, 0.0, 0.29, 0.16, 0.03, 0.03, 0.05, 0.87, 0.62, 0.32, 0.53, 0.6, 0.05, 0.09, 0.02, 0.04, 0.02, 0.44, 0.01, 0.27, 0.09, 0.51, 0.73, 0.81, 0.0, 0.0, 0.03, 0.02, 0.03, 0.0, 0.05, 0.0, 0.0, 0.0, 0.0, 0.01, 0.36, 0.33, 0.01, 0.25, 0.0, 0.0, 0.0], "other_optical_frequencies_cm-1": [], "highest_polar_longitudinal_frequency_cm-1": 718}, "structure": {"cell": {"a": 5.531, "b": 5.615, "c": 9.597, "beta": 124.97}, "sites": [["Ca", "2a", 0, 0.2024, 0], ["La", "2a", 0.4782, 0.287, 0.4991], ["Cr", "2a", 0.2375, 0.2501, 0.7501], ["Sn", "2a", 0.7362, 0.2501, 0.2484], ["O", "2a", 0.0748, 0.035, 0.294], ["O", "2a", 0.3906, 0.4597, 0.2013], ["O", "2a", 0.4785, 0.0417, 0.7052], ["O", "2a", 0.5758, 0.2722, 0.9956], ["O", "2a", 0.909, 0.2225, 0.5031], ["O", "2a", 0.9938, 0.4536, 0.7973]], "relaxed_in": "r²SCAN+U (U = 1 eV on Cr)", "starting_structure": "a calculated one from the Alexandria database"}, "ground_state": {"method": "r²SCAN+U", "program": "dft", "energy_above_hull_meV_per_atom": 33, "magnetic_order": "ferromagnetic"}, "notes_on_the_results": {"notes": ["Of the 13.4 that the ions add to the mean permittivity, 1.37 comes from the vibration at 168 cm⁻¹ (kinetic energy 34% La, 28% O, 19% Ca and 13% Sn) and 1.10 from that at 154 cm⁻¹ (66% La, 14% O and 13% Sn). The lowest vibration that adds 0.1 or more is at 138 cm⁻¹ (50% O, 25% Sn and 17% Ca), and adds 0.21. The polar vibrations' mean frequency, weighted by what each adds and taken over inverse squares, is 211 cm⁻¹.", "The lowest optical vibration's kinetic energy is 82% La and 11% Sn, and the highest one's 100% O.", "For comparison, the crystal was relaxed again and calculated wholly in PBEsol, with a U of 2.8 eV on Cr. Its volume there is 0.9% smaller. Its gap on the k-mesh is then 2.11 eV. That gives a mean electronic permittivity of 5.07 and a static one of 18.8, with the lowest vibration at 97 cm⁻¹. That relaxation, and any run in PBEsol with phonons or Berry phases, count in this record's times, but not in its values.", "The remaining notes are on the crystal's structure and ground state.", "The gap depends on the magnetic order: on the k-points of the final runs in r²SCAN+U, an order with opposed spins at +1.3 meV per Cr has a gap about 0.3 eV wider than the given order's."]}, "run_times": {"this_property": ["r²SCAN+U finite-difference Γ-point phonons with their ground state (20 atoms, 75 k-points, spin-polarised): 13 min on 16 vCPUs (AMD EPYC).", "r²SCAN+U single point with Berry-phase polarisation, 61 runs (20 atoms, 120 k-points, spin-polarised): 25 to 45 s each on 16 vCPUs (AMD EPYC), summing to 36 min.", "HSE06 single point (20 atoms, 24 k-points, spin-polarised): 57 s on 16 vCPUs (AMD EPYC).", "HSE06 DFPT permittivity and Born charges with their ground state (20 atoms, 24 k-points, further k-points of its own for the field's response, spin-polarised): 4.8 min on 32 vCPUs (AMD EPYC).", "PBEsol+U single point (20 atoms, 36 k-points, spin-polarised): 22 s on 4 vCPUs (AMD EPYC).", "PBEsol+U single point (20 atoms, 150 k-points, spin-polarised): 24 s on 16 vCPUs (AMD EPYC).", "PBEsol+U relaxation (20 atoms, 36 k-points, spin-polarised, 5 steps): 15 s on 16 vCPUs (AMD EPYC).", "PBEsol+U single point with band energies, 2 runs (20 atoms, 150 k-points, spin-polarised): 23 s (bands at 10 k-points) and 42 s (bands at 93 k-points) on 16 vCPUs (AMD EPYC).", "PBEsol+U DFPT Γ-point phonons, permittivity and Born charges with their ground state (20 atoms, 75 k-points, further k-points of its own for the field's response, spin-polarised): 3.0 min on 16 vCPUs (AMD EPYC).", "Together these used 17 vCPU-hours."]}}